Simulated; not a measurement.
{"material": "HfO2 with Ce on 6.25% of the cation sites, as a (111) film at +3% biaxial strain", "series": ["Fluorite oxides with 2 Ce on cation sites, in a cell of 32 formula units, as a (111) film at +3% strain: the host changes", "HfO2 with 2 X on cation sites, in a cell of 32 formula units, as a (111) film at +3% strain: the element X changes", "HfO2 with 2 Ce on cation sites, in a cell of 32 formula units, as a (111) film: the strain changes"], "method": "Plane-wave PAW DFT in our DFT code, with static nuclei, in a neutral periodic cell of 32 formula units, Hf30Ce2O64. Structures were searched with the learned potential PET-MAD, which also proposed the steps, and relaxed on r²SCAN+rVV10's forces at the k-point (¼, ¼, ¼). Values in r²SCAN, PBEsol and LDA are each relaxed again in that functional, on its own lattice, and HSE06's are single points on the r²SCAN+rVV10 structures. Energies, gaps and charges are taken on four k-points that include Γ, after a search for lower electronic states, which also tries spin in the main method, and in the others if the gap is narrow. A gap is between the last filled and the first empty level there, a defect's included. The smooth cutoff is centred at 570 eV, or 510 eV in HSE06. The film is a bulk cell with no surfaces, whose plane is held at this strain from the same composition's stress-free polar phase (positive is tensile). It can stretch and shear out of that plane. The polar phase's long axis is a, its polar and spacer layers alternate along b, and its polar axis is c. Space groups are those of the pure oxides. The starting state was tested for a plateau by relaxing its atoms further, towards 0.001 eV/Å, and then its cell if they moved, and any fall of over 0.5 meV per formula unit was kept. The reversed states and any minimum on a route weren't tested so. The cations are in one fixed quasi-random arrangement. Coordinations are Hoppe's effective ones, with their weighted bond lengths. The dopants' and vacancies' sites aren't searched again in the reversed state, so it can differ in energy. Uniform reversal is a climbing elastic band on which the rows of anions along c are held in step, as is the ions' net shift along a and b. The atoms are otherwise free. A barrier is its top over the starting state. That top wasn't tested for a second unstable direction, so a lower way may lie beside it. The polarisation is half the charge that a reversal moves along c, by Berry phases. Those phases, and the images' and the reversed state's energies, are at (¼, ¼, ¼). The steepest slope is the field along c at which the band's own path would run downhill throughout. Nothing is relaxed in a field, so it only estimates the intrinsic coercive field. Real films switch by nuclei and moving walls, at lower fields. The free path holds no atoms, and its barrier depends on the cell's size. It was searched with PET-MAD, on which its way between the saddles rests. The other methods have only the saddle that is highest in the main one.", "known_errors": ["The checks against measurements give mean differences, for r²SCAN+rVV10 unless another method is named. Our marks were set beforehand. A value's is in brackets, and changes between compositions or stresses have to be within 50% of their size, with 80% going the right way.", "The polarisation by the tetragonal route, against spontaneous ones inferred from Y-doped HfO2 films: 12% off on 3 values (mark 20%). This met our marks.", "That polarisation, against √3 times the remanent one of (111) HfO2 films with Ce, Y or Zr: 2.1 times as large on 5 values (mark 20%); the changes are 46% off; 2 of 2 go the right way. This missed our marks. A remanent value counts only the part of a film that is polar and switches.", "The steepest slope of a uniform reversal's energy against its polarisation, on the route where it's least, against the coercive fields along c of (111) HfO2 films with Ce, Y or Zr: 7.7 times as large on 5 values (mark 50%). This missed our marks. Films switch by nuclei and moving walls.", "Barriers have no measured values. Other dopants weren't checked, nor the effects of vacancies or strain.", "VASP's r²SCAN+rVV10 differs by 4% on 22 barriers (of 74 meV per formula unit on average).", "In undoped crystals, on 24 barriers (of 106 meV per formula unit on average), the differences from the RPA are 5% for r²SCAN+rVV10, 7% for r²SCAN, 5% for PBEsol, 9% for LDA and 12% for HSE06.", "The free path is searched twice, the second time harder, and the lower sound one is kept. ", "Our DFT code warns that the Berry phases' mesh is coarse, but 2×2×4 k-points changed 15 polarisations by 0.3% at most.", "Another quasi-random arrangement of the dopants changed 48 uniform barriers by 11% on average, and 37 meV per formula unit at most."], "starting_state": {"r²SCAN+rVV10": {"a_b_c_A": [5.324, 5.116, 5.123], "angles_deg": [92.1, 92.1, 91.9], "volume_per_cation_site_A3": 34.81, "by_element": {"Ce": {"coordination": 6.6, "bond_A": 2.274, "bader_charge_e": 2.42}, "Hf": {"coordination": 6.5, "bond_A": 2.143, "bader_charge_e": 2.73}, "O": {"coordination": 3.3, "bond_A": 2.15, "bader_charge_e": -1.36}}, "mean_anion_shifts_from_fluorite_A": {"tetragonal_along_a": 0.367, "polar_along_c": 0.242, "antipolar_along_c": 0.254}, "mean_stress_in_the_plane_GPa": 9.3}, "gap_eV": {"r²SCAN+rVV10": 2.28, "HSE06": 3.89}}, "uniform_reversal": {"by the tetragonal structure": {"motion": "The threefold oxygens go back through their fluorite sites, and the same layers end polar.", "barrier_meV_per_formula_unit": {"r²SCAN+rVV10": 34.1, "r²SCAN": 26.8, "PBEsol": 27.3, "LDA": 33.2, "HSE06": 30.6}, "polarisation_uC_per_cm2": {"r²SCAN+rVV10": 41.9, "r²SCAN": 38.0, "LDA": 45.6}, "steepest_slope_as_a_field_there_and_back_MV_per_cm": {"r²SCAN+rVV10": [7.1, 23.8], "r²SCAN": [11.0, 21.6], "PBEsol": [6.7, 23.6], "LDA": [8.3, 25.4]}, "reversed_state's_energy_meV_per_formula_unit": {"r²SCAN+rVV10": -5.6, "r²SCAN": -5.8, "PBEsol": -5.7, "LDA": -6.3}, "r²SCAN+rVV10": {"tetragonal_minimum": "a distorted one, in which only 20% of the Hf and Zr that could have eight bonds keep them", "polarisation_normal_to_the_film_uC_per_cm2": 23.6, "anions'_mean_travel_against_the_cations_A": 0.477, "effective_charge_of_an_anion_over_that_travel_e": -1.91, "images": {"charge_switched_uC_per_cm2": [0.0, 12.0, 27.0, 46.2, 48.8, 48.1, 48.7, 50.4, 52.3, 56.0, 60.7, 66.2, 71.7, 77.7, 83.8], "energy_meV_per_formula_unit": [0.0, 13.4, 27.5, 33.6, 34.0, 32.3, 28.7, 18.5, 12.2, 15.3, 17.9, 15.2, 7.8, -1.0, -5.6], "largest_force_left_eV_per_A": 0.05}}, "top": {"r²SCAN+rVV10": {"a_b_c_A": [5.272, 5.149, 5.102], "angles_deg": [91.9, 92.9, 92.1], "volume_per_cation_site_A3": 34.54, "by_element": {"Ce": {"coordination": 7.3, "bond_A": 2.295, "bader_charge_e": 2.42}, "Hf": {"coordination": 6.2, "bond_A": 2.119, "bader_charge_e": 2.73}, "O": {"coordination": 3.1, "bond_A": 2.129, "bader_charge_e": -1.36}}, "mean_anion_shifts_from_fluorite_A": {"tetragonal_along_a": 0.332, "polar_along_c": -0.035, "antipolar_along_c": 0.12}, "mean_stress_in_the_plane_GPa": 3.0}, "gap_eV": {"r²SCAN+rVV10": 2.38, "HSE06": 3.92}}}, "with the layers changing roles": {"motion": "The spacer layers turn polar as the polar ones turn into spacers. Halfway is the Pbcn structure, or the tetragonal one where the antipolar shift vanishes.", "barrier_meV_per_formula_unit": {"HSE06": 13.5}, "HSE06_along_the_band": {"about": "The r²SCAN+rVV10 top is image 4, where the start is 0. HSE06 was run on each inner image whose r²SCAN+rVV10 energy over the start is positive and exceeds 80% of HSE06's at that top, and its highest counts as its top. Its own path wasn't relaxed.", "energy_by_image_meV_per_formula_unit": {"1": 1.0, "2": 9.2, "3": 13.5, "4": 8.9, "5": -6.8, "6": -19.7, "7": -7.0, "8": 8.9, "9": 13.4, "10": 9.2, "11": 1.0}}, "another_way": "In r²SCAN+rVV10 this band keeps an antipolar shift halfway, as the Pbcn structure does. A second band to the same state, begun by the tetragonal structure, didn't settle on a saddle. Its highest image lies at 39.6 meV per formula unit.", "polarisation_uC_per_cm2": {"r²SCAN+rVV10": 42.6, "r²SCAN": 38.9, "PBEsol": 42.9, "LDA": 46.4}, "steepest_slope_as_a_field_there_and_back_MV_per_cm": {"r²SCAN+rVV10": [10.4, 10.4], "r²SCAN": [9.6, 9.9], "PBEsol": [11.3, 11.1], "LDA": [15.6, 15.6]}, "reversed_state's_energy_meV_per_formula_unit": {"r²SCAN+rVV10": 0.0, "r²SCAN": 0.0, "PBEsol": 0.0, "LDA": 0.0}, "antipolar_shift_near_halfway_A": {"r²SCAN+rVV10": 0.36, "r²SCAN": 0.37, "PBEsol": 0.36, "LDA": 0.35}, "r²SCAN+rVV10": {"polarisation_normal_to_the_film_uC_per_cm2": 24.0, "anions'_mean_travel_against_the_cations_A": 0.484, "effective_charge_of_an_anion_over_that_travel_e": -1.91, "images": {"charge_switched_uC_per_cm2": [0.0, 7.6, 15.0, 22.1, 28.5, 36.8, 42.4, 48.4, 56.9, 63.3, 70.3, 77.8, 85.3], "energy_meV_per_formula_unit": [0.0, 7.2, 23.2, 36.2, 35.7, 30.7, 35.5, 36.2, 23.3, 7.2, 0.0], "largest_force_left_eV_per_A": 0.03}}, "top": {"r²SCAN+rVV10": {"a_b_c_A": [5.481, 5.081, 5.18], "angles_deg": [91.8, 89.7, 90.4], "volume_per_cation_site_A3": 36.05, "by_element": {"Ce": {"coordination": 6.1, "bond_A": 2.255, "bader_charge_e": 2.43}, "Hf": {"coordination": 5.8, "bond_A": 2.097, "bader_charge_e": 2.74}, "O": {"coordination": 2.9, "bond_A": 2.104, "bader_charge_e": -1.36}}, "mean_anion_shifts_from_fluorite_A": {"tetragonal_along_a": 0.47, "polar_along_c": 0.088, "antipolar_along_c": 0.305}, "mean_stress_in_the_plane_GPa": 4.6}, "gap_eV": {"r²SCAN+rVV10": 2.41, "HSE06": 4.07}}}, "across the cation planes": {"motion": "The threefold oxygens go on through a plane of cations, by the Pbcm structure. That moves charge the opposite way to the other two routes.", "barrier_meV_per_formula_unit": {"r²SCAN+rVV10": 183.3, "r²SCAN": 196.6, "PBEsol": 181.6, "LDA": 181.9, "HSE06": 213.7}, "polarisation_uC_per_cm2": {"r²SCAN+rVV10": 76.3, "r²SCAN": 79.2, "PBEsol": 76.0, "LDA": 74.6}, "steepest_slope_as_a_field_there_and_back_MV_per_cm": {"r²SCAN+rVV10": [17.5, 17.8], "r²SCAN": [18.4, 18.4], "PBEsol": [18.8, 18.6], "LDA": [19.7, 19.6]}, "reversed_state's_energy_meV_per_formula_unit": {"r²SCAN+rVV10": -9.5, "r²SCAN": -9.8, "PBEsol": -9.2, "LDA": -9.9}, "r²SCAN+rVV10": {"polarisation_normal_to_the_film_uC_per_cm2": 43.0, "anions'_mean_travel_against_the_cations_A": 0.807, "effective_charge_of_an_anion_over_that_travel_e": -2.05, "images": {"charge_switched_uC_per_cm2": [0.0, 8.7, 20.4, 36.1, 54.1, 73.8, 95.7, 115.4, 131.7, 143.8, 152.6], "energy_meV_per_formula_unit": [0.0, 10.3, 45.8, 105.2, 161.1, 182.7, 158.7, 99.4, 37.2, 0.1, -9.5], "largest_force_left_eV_per_A": 0.07}}, "top": {"r²SCAN+rVV10": {"a_b_c_A": [5.36, 5.048, 5.065], "angles_deg": [93.5, 92.3, 92.2], "volume_per_cation_site_A3": 34.15, "by_element": {"Ce": {"coordination": 6.3, "bond_A": 2.281, "bader_charge_e": 2.4}, "Hf": {"coordination": 6.1, "bond_A": 2.131, "bader_charge_e": 2.72}, "O": {"coordination": 3.0, "bond_A": 2.126, "bader_charge_e": -1.35}}, "mean_anion_shifts_from_fluorite_A": {"tetragonal_along_a": 0.357, "polar_along_c": 0.626, "antipolar_along_c": 0.625}, "mean_stress_in_the_plane_GPa": 10.4}, "gap_eV": {"r²SCAN+rVV10": 2.16, "HSE06": 3.69}}}}, "easiest_uniform_route": {"r²SCAN+rVV10": "by the tetragonal structure", "PBEsol": "by the tetragonal structure", "LDA": "by the tetragonal structure", "HSE06": "with the layers changing roles"}, "lowest_free_path_found": {"search": "PET-MAD relaxed 14 paths, towards 3 reversed states. The one that was kept, by its r²SCAN+rVV10 top, began as the route by the tetragonal structure, taken as a moving front. It has 3 high summits in PET-MAD, of which r²SCAN+rVV10 refined 1.", "barrier_meV_per_formula_unit": {"r²SCAN+rVV10": 23.1, "r²SCAN": 19.3, "PBEsol": 16.3, "LDA": 18.2}, "r²SCAN+rVV10": {"barrier_eV_per_cell": 0.74, "barrier_over_the_lowest_uniform_one": 0.68, "rows_of_oxygen_at_the_top": {"under a fifth of the way": 0, "on their way": 8, "over four fifths of the way": 0}}, "top": {"r²SCAN+rVV10": {"a_b_c_A": [5.25, 5.165, 5.094], "angles_deg": [91.8, 93.3, 92.1], "volume_per_cation_site_A3": 34.44, "by_element": {"Ce": {"coordination": 7.4, "bond_A": 2.302, "bader_charge_e": 2.43}, "Hf": {"coordination": 6.3, "bond_A": 2.125, "bader_charge_e": 2.73}, "O": {"coordination": 3.2, "bond_A": 2.135, "bader_charge_e": -1.36}}, "mean_anion_shifts_from_fluorite_A": {"tetragonal_along_a": 0.317, "polar_along_c": -0.008, "antipolar_along_c": 0.024}, "mean_stress_in_the_plane_GPa": 3.4}, "gap_eV": {"r²SCAN+rVV10": 2.51, "HSE06": 4.06}}}, "changes": {"from": "HfO2 with Ce on 6.25% of the cation sites, as a (111) film at 0% biaxial strain", "the barrier to uniform reversal by the tetragonal structure, in meV per formula unit": {"r²SCAN+rVV10": -39.1, "r²SCAN": -45.8, "PBEsol": -39.2, "LDA": -31.4, "HSE06": -38.4, "methods_agree_on_the_sign": "yes"}, "the barrier to uniform reversal with the layers changing roles, in meV per formula unit": {"PBEsol": -38.8, "HSE06": -37.9, "methods_agree_on_the_sign": "yes among these, but there is no value in LDA", "note": "The other case's record lists a doubt on this."}, "the barrier to uniform reversal across the cation planes, in meV per formula unit": {"r²SCAN+rVV10": 16.1, "r²SCAN": 16.9, "PBEsol": 13.0, "LDA": 16.5, "HSE06": 18.3, "methods_agree_on_the_sign": "yes"}, "the barrier on the lowest free path found, in meV per formula unit": {"r²SCAN+rVV10": -32.6, "r²SCAN": -41.4, "PBEsol": -39.1, "LDA": -36.3, "methods_agree_on_the_sign": "yes", "note": "The two paths lead to different reversed states, by different routes, which the methods can rank differently."}, "the polarisation that reverses by the tetragonal structure, in μC/cm²": {"r²SCAN+rVV10": -9.8, "r²SCAN": -11.6, "PBEsol": -9.6, "LDA": -8.4, "methods_agree_on_the_sign": "yes"}, "the polarisation that reverses across the cation planes, in μC/cm²": {"r²SCAN+rVV10": 7.1, "r²SCAN": 8.5, "PBEsol": 6.7, "LDA": 5.5, "methods_agree_on_the_sign": "yes"}}, "r²SCAN+rVV10_structure_at_the_top_by_the_tetragonal_structure": {"cell_A": [[10.54, -0.103, -0.25], [-0.279, 10.292, -0.25], [-0.279, -0.103, 10.2]], "fractional_positions": {"Ce": "0.9958 0.0057 0.0185; 0.2548 0.4916 0.2570", "Hf": "0.0179 0.0103 0.5081; 0.0015 0.2603 0.2789; 0.9845 0.2617 0.7695; 0.9946 0.5066 0.0180; 0.0162 0.5119 0.5097; 0.0010 0.7587 0.2742; 0.9875 0.7548 0.7679; 0.2535 0.9913 0.2593; 0.2313 0.9928 0.7690; 0.2460 0.2464 0.0001; 0.2665 0.2425 0.5071; 0.2308 0.4941 0.7691; 0.2470 0.7476 0.0090; 0.2649 0.7479 0.5111; 0.5222 0.0021 0.0228; 0.5113 0.0065 0.5260; 0.4969 0.2436 0.2742; 0.4845 0.2644 0.7805; 0.5189 0.4967 0.0252; 0.5092 0.5092 0.5227; 0.4950 0.7520 0.2766; 0.4819 0.7628 0.7849; 0.7415 0.9819 0.2773; 0.7389 0.9802 0.7678; 0.7550 0.2458 0.0165; 0.7620 0.2290 0.5092; 0.7417 0.4816 0.2769; 0.7375 0.4835 0.7668; 0.7533 0.7380 0.0147; 0.7626 0.7296 0.5078", "O": "0.1712 0.1153 0.1224; 0.1077 0.1244 0.3710; 0.1748 0.1123 0.6168; 0.0959 0.1267 0.8673; 0.0911 0.3722 0.1457; 0.1468 0.3742 0.4086; 0.0759 0.3900 0.6567; 0.1388 0.3762 0.9006; 0.1558 0.6153 0.1158; 0.1093 0.6324 0.3808; 0.1685 0.6203 0.6241; 0.0845 0.6178 0.8736; 0.1019 0.8732 0.1559; 0.1577 0.8828 0.4049; 0.0793 0.8847 0.6539; 0.1393 0.8695 0.8965; 0.4145 0.1046 0.1384; 0.3567 0.1280 0.3761; 0.4251 0.1507 0.6181; 0.3388 0.1456 0.8638; 0.3564 0.3471 0.1425; 0.4059 0.3717 0.3986; 0.3305 0.3803 0.6468; 0.3885 0.3947 0.8960; 0.4125 0.6172 0.1296; 0.3644 0.6333 0.3852; 0.4216 0.6476 0.6241; 0.3316 0.6490 0.8648; 0.3432 0.8487 0.1609; 0.4054 0.8772 0.4024; 0.3359 0.8808 0.6531; 0.3885 0.8919 0.9069; 0.6704 0.1137 0.1383; 0.6068 0.1109 0.3847; 0.6727 0.1097 0.6310; 0.5912 0.1315 0.8912; 0.5992 0.3667 0.1559; 0.6517 0.3610 0.4064; 0.5773 0.3882 0.6632; 0.6426 0.3767 0.9059; 0.6686 0.6102 0.1349; 0.6070 0.6116 0.3800; 0.6698 0.6108 0.6272; 0.5880 0.6277 0.8895; 0.5945 0.8717 0.1577; 0.6516 0.8619 0.4068; 0.5792 0.8855 0.6661; 0.6428 0.8750 0.9083; 0.9097 0.1591 0.1300; 0.8613 0.1195 0.3815; 0.9212 0.1302 0.6265; 0.8403 0.1251 0.8827; 0.8445 0.3985 0.1353; 0.8970 0.3745 0.3945; 0.8283 0.3599 0.6504; 0.8876 0.3735 0.8935; 0.9162 0.6517 0.1246; 0.8624 0.6199 0.3805; 0.9140 0.6252 0.6290; 0.8399 0.6184 0.8874; 0.8427 0.8843 0.1432; 0.9008 0.8728 0.3949; 0.8309 0.8627 0.6457; 0.8811 0.8650 0.8871"}}, "run_times": ["tighter r²SCAN+rVV10 relaxations of the phases in our DFT code, 7 runs (96 atoms): 58 to 195 s each on 8 vCPUs (AMD EPYC, AMD EPYC 9755, Intel Xeon).", "one route's r²SCAN+rVV10 relaxations and elastic bands in our DFT code, with starts and steps from PET-MAD, 5 runs (96 atoms): 526 to 3,372 s each on 8 vCPUs (AMD EPYC, Intel Xeon).", "a search for paths with PET-MAD, and its r²SCAN+rVV10 saddles in our DFT code, 2 runs (96 atoms): 1,430 to 1,531 s each on 16 vCPUs (AMD EPYC, Intel Xeon).", "r²SCAN+rVV10 single points in our DFT code, with a search for lower electronic states and Bader charges (96 atoms): 2,331 s on 8 vCPUs (Intel Xeon).", "the phases, bands and saddle relaxed again in r²SCAN, in our DFT code, with steps from PET-MAD (96 atoms): 2,296 s on 8 vCPUs (Intel Xeon).", "tighter r²SCAN relaxations of the phases in our DFT code (96 atoms): 430 s on 8 vCPUs (Intel Xeon).", "r²SCAN single points in our DFT code, with a search for lower electronic states (96 atoms): 1,473 s on 8 vCPUs (Intel Xeon).", "the phases, bands and saddle relaxed again in PBEsol, in our DFT code, with steps from PET-MAD (96 atoms): 2,480 s on 8 vCPUs (Intel Xeon).", "tighter PBEsol relaxations of the phases in our DFT code (96 atoms): 767 s on 8 vCPUs (Intel Xeon).", "PBEsol single points in our DFT code, with a search for lower electronic states (96 atoms): 1,889 s on 8 vCPUs (Intel Xeon).", "the phases, bands and saddle relaxed again in LDA, in our DFT code, with steps from PET-MAD (96 atoms): 5,355 s on 8 vCPUs (Intel Xeon).", "tighter LDA relaxations of the phases in our DFT code (96 atoms): 521 s on 8 vCPUs (Intel Xeon).", "LDA single points in our DFT code, with a search for lower electronic states (96 atoms): 672 s on 8 vCPUs (Intel Xeon).", "HSE06 single points in our DFT code, with a search for lower electronic states (96 atoms): 6,208 s on 16 vCPUs (AMD EPYC).", "r²SCAN+rVV10 single points in our DFT code, with a search for lower electronic states and Berry phases (96 atoms): 2,935 s on 8 vCPUs (Intel Xeon).", "r²SCAN single points in our DFT code, with a search for lower electronic states and Berry phases (96 atoms): 3,313 s on 8 vCPUs (Intel Xeon).", "PBEsol single points in our DFT code, with a search for lower electronic states and Berry phases (96 atoms): 4,045 s on 8 vCPUs (Intel Xeon).", "LDA single points in our DFT code, with a search for lower electronic states and Berry phases (96 atoms): 2,424 s on 8 vCPUs (AMD EPYC).", "r²SCAN+rVV10 single points in our DFT code, with a search for lower electronic states (96 atoms): 387 s on 8 vCPUs (Intel Xeon).", "HSE06 single points in our DFT code, with a search for lower electronic states (96 atoms): 145 s on one H100."]}